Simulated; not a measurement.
{"formula": "K2CuHCl6", "space_group": "P2_1/c", "property": "electric field gradients and quadrupole couplings", "method": {"name": "r²SCAN+rVV10", "program": "dft", "known_error": "In our tests on 74 crystals, 83 quadrupole couplings of various elements lay typically 10% from the measured ones, and within 25% four times in five, though small ones can be far off."}, "notes": ["The gradients are for atoms at rest. Vzz is the tensor's principal value of largest size. A coupling is the size of eQVzz/h, for the isotope's tabulated quadrupole moment Q (Stone, IAEA, INDC(NDS)-0833, 2021). A site's number counts its element's sites in the structure's order.", "Our tests had no ²H."], "caution": "The crystal's structure or ground state is in some doubt; see the notes after the results.", "structure": {"cell": {"a": 7.643, "b": 6.255, "c": 11.363, "beta": 116.61}, "sites": [["K", "4e", 0.2637, -0.0132, 0.7656], ["Cu", "2a", 0, 0, 0], ["H", "2d", 0.5, 0, 0.5], ["Cl", "4e", 0.1431, 0.4899, 0.7129], ["Cl", "4e", 0.158, 0.2193, 0.4939], ["Cl", "4e", 0.4021, 0.6995, 0.0312]], "relaxed_in": "r²SCAN+rVV10", "starting_structure": "a calculated one from the Alexandria database"}, "values": {"sites": {"K": {"Vzz_1e21_V_per_m2": 1.1, "asymmetry": 0.44, "isotope": "39K", "quadrupole_coupling_size_MHz": 1.61, "highest_NQR_line_MHz": 0.831}, "Cu": {"Vzz_1e21_V_per_m2": -11.6, "asymmetry": 0.05, "Vzz_axis": "at 90° to its shortest bond (to Cl)", "isotope": "63Cu", "quadrupole_coupling_size_MHz": 61.8, "highest_NQR_line_MHz": 30.9}, "H": {"Vzz_1e21_V_per_m2": 0.43, "asymmetry": 0.02, "isotope": "2H", "quadrupole_coupling_size_MHz": 0.03, "highest_NQR_line_MHz": 0.023}, "Cl1": {"Vzz_1e21_V_per_m2": 24.3, "asymmetry": 0.21, "isotope": "35Cl", "quadrupole_coupling_size_MHz": 48.0, "highest_NQR_line_MHz": 24.2}, "Cl2": {"Vzz_1e21_V_per_m2": 25.4, "asymmetry": 0.13, "isotope": "35Cl", "quadrupole_coupling_size_MHz": 50.2, "highest_NQR_line_MHz": 25.2}, "Cl3": {"Vzz_1e21_V_per_m2": 13.4, "asymmetry": 0.06, "isotope": "35Cl", "quadrupole_coupling_size_MHz": 26.4, "highest_NQR_line_MHz": 13.2}}}, "ground_state": {"method": "r²SCAN+rVV10", "program": "dft", "energy_above_hull_meV_per_atom": 28, "magnetic_order": "none"}, "notes_on_the_results": {"notes": ["Among the atoms of Cu, Vzz lies along 2 different directions.", "By Löwdin's projections, Cu's d orbitals hold 9.37 electrons, and dxy + dx²−y² − (dxz + dyz)/2 − dz² is −0.55, with z along the axis of Vzz. These counts move charge from anions to cations, so they compare only between sites with like neighbours, and to about 0.03 electron. A positive imbalance makes Vzz more positive, but uneven p orbitals, which aren't counted, often outweigh it.", "The remaining notes are on the crystal's structure and ground state.", "At its size, the gap in r²SCAN+rVV10 is typically 20 to 40% too narrow, by our tests, and can be under half the real one."]}, "run_times": {"this_property": ["r²SCAN+rVV10 single point with electric field gradients (20 atoms, 80 k-points): 16 s on 16 vCPUs (Intel Xeon).", "r²SCAN+rVV10 single point (20 atoms, 80 k-points): 26 s on 16 vCPUs (Intel Xeon).", "Together these used 11 vCPU-minutes."]}}